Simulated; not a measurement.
{"material": "amorphous Ni₅₁Ta₂₄Zr₁₄P₁₁", "nominal_atomic_percent": {"Ni": 51.0, "P": 11.0, "Ta": 24.0, "Zr": 14.0}, "how_its_cells_were_made": "The learned potential PET-MAD-S 1.6 cooled 6 melts of about 100 atoms (starting temperature 2300 to 2700 K) at 26 to 30 K/ps, with its pressure corrected to DFT's, to 45% of their starting temperature, and then to 300 K in a few ps. VASP, in r²SCAN at one k-point, without spin, then relaxed each glass's atoms and volume at 0 K. So fast a quench leaves more disorder than a real glass has, and the composition may really crystallise or unmix.", "cell": "Number 6 of 6. One cell's values scatter about the glass's.", "atoms_in_the_cell": {"Ni": 52, "P": 11, "Ta": 25, "Zr": 14}, "structure": {"method": "A learned potential's quench, relaxed in r²SCAN by VASP.", "cubic_cell_side_angstrom": 11.295, "positions_angstrom": {"Ni": [[9.1, 0.24, 4.8], [5.43, 11.1, 6.8], [2.91, 9.13, 7.87], [9.88, 4.83, 1.74], [5.17, 4.9, 6.31], [5.37, 7.65, 0.77], [8.32, 2.84, 5.6], [10.82, 6.25, 3.53], [6.65, 1.08, 4.41], [8.22, 8.2, 3.72], [4.31, 5.04, 8.84], [0.13, 10.84, 5.43], [2.92, 4.42, 2.34], [6.85, 2.33, 2.13], [0.45, 9.79, 0.95], [5.97, 5.8, 10.53], [2.26, 7.63, 6.08], [3.52, 6.87, 2.27], [3.86, 6.72, 7.41], [11.03, 0.6, 3.33], [1.23, 10.14, 3.32], [4.26, 6.55, 4.72], [5.61, 3.9, 0.65], [1.17, 7.82, 2.34], [3.11, 8.54, 4.08], [0.52, 8.79, 7.31], [3.22, 2.97, 0.36], [0.35, 6.39, 6.48], [6.23, 3.63, 9.49], [3.62, 0.55, 0.83], [7.57, 9.47, 1.45], [3.12, 0.61, 3.54], [5.4, 1.75, 11.27], [7.38, 0.55, 0.29], [9.44, 7.02, 5.39], [2.82, 7.69, 0.07], [2.35, 3.03, 4.26], [3.33, 0.51, 7.96], [0.4, 3.96, 3.14], [1.9, 4.21, 9.74], [10.02, 9.79, 3.19], [1.65, 2.39, 8.01], [6.66, 6.67, 5.04], [7.19, 9.93, 5.47], [7.89, 5.01, 6.22], [6.37, 3.58, 4.45], [7.83, 5.47, 0.8], [2.08, 1.34, 10.23], [4.84, 10.52, 4.53], [1.82, 1.34, 5.91], [6.37, 3.08, 7.2], [11.24, 4.43, 8.15]], "P": [[4.08, 4.31, 4.5], [0.33, 2.24, 4.55], [7.97, 5.27, 9.71], [0.16, 11.29, 10.57], [4.76, 10.23, 8.68], [0.64, 7.79, 11.2], [8.16, 10.04, 10.66], [10.62, 2.96, 0.97], [7.76, 7.97, 6.41], [7.32, 7.28, 1.88], [7.84, 10.42, 3.42]], "Ta": [[8.36, 5.46, 3.6], [6.33, 1.05, 9.13], [9.47, 6.72, 7.97], [4.71, 7.81, 9.52], [9.23, 0.48, 9.14], [4.42, 2.52, 2.62], [8.69, 3.36, 8.25], [11.14, 2.54, 9.82], [2.55, 10.33, 5.69], [7.25, 9.45, 8.4], [7.68, 7.64, 10.55], [5.76, 0.08, 2.27], [3.9, 2.71, 9.21], [5.54, 10.01, 11.06], [10.28, 5.68, 10.37], [0.23, 8.35, 4.7], [5.61, 8.5, 3.29], [7.71, 0.82, 6.81], [9.63, 9.87, 6.82], [10.29, 8.99, 9.69], [3.74, 5.4, 11.25], [10.5, 1.66, 6.84], [0.75, 11.18, 8.13], [1.92, 6.01, 4.05], [6.51, 6.27, 7.92]], "Zr": [[2.52, 10.1, 10.21], [5.05, 8.54, 6.32], [3.23, 9.6, 1.87], [4.44, 1.91, 5.8], [5.6, 5.41, 2.6], [9.13, 2.52, 3.26], [1.07, 5.35, 0.98], [9.71, 0.23, 1.15], [1.52, 6.85, 8.88], [9.9, 7.66, 1.54], [8.18, 3.01, 11.25], [2.45, 4.51, 6.84], [10.47, 4.44, 5.59], [1.46, 1.68, 1.75]]}}, "density": {"method": "The volume that VASP's r²SCAN gave after the learned potential's quench.", "known_error": "Against 31 measured amorphous metals it was 3% high on average, and its root-mean-square error in a change was 9%.", "g_per_cm3": 10.6}, "resistivity": {"method": "Calculated by the Kubo–Greenwood formula, in r²SCAN without spin, by our plane-wave PAW DFT code, at 500 eV on a shifted 3×3×3 mesh. The formula's delta function is broadened to a half-width of 0.1 eV at 1/e of its height. The conductivity is averaged over the axes. The structure is VASP's relaxed one, with no thermal motion, so the temperature enters only by the Fermi function. Spin–orbit coupling, localisation beyond the cell, and a real sample's impurities, voids and surfaces are left out.", "known_error": "It narrowly missed our bar on 93 measured amorphous metals with under 40% of Mn, Fe and Co. It was about 10% low on average, and the root-mean-square error of the logarithm was 26% (32% among films), against 53% for one constant. By a split made afterwards, the 71 that are based on transition metals give 21% against 28%, with 83% of clearly different pairs in the right order, where our bar is 85%. All ten that measure over 300 µΩ cm came out at 0.4 to 0.7 of that. Only one of the 93 held nitrogen, and none was a boride or phosphide of an early transition metal.", "at_300_k_microohm_cm": 194.0, "at_other_broadenings_microohm_cm": {"0.05 eV": 201.0, "0.2 eV": 184.0, "0.4 eV": 180.0}, "notes_on_the_results": {"cautions": ["Among the checked alloys that were calculated at 100 to 200 µΩ cm, one constant did as well as this method (22%), so a small difference from another such alloy may not be real."]}}, "density_of_states": {"method": "Our sums over the same levels, in r²SCAN without spin, by our plane-wave PAW DFT code, each broadened by exp(−x²/s²) with s = 0.15 eV, and counting both spins.", "known_error": "It wasn't checked against measurements. A measured Sommerfeld coefficient is larger than the bare one, by the electrons' coupling to vibrations and spins.", "at_the_fermi_level_per_ev_and_atom": 0.68}, "run_times": ["r²SCAN ground state and Kubo–Greenwood sums in our DFT code (102 atoms): 362 s on 16 vCPUs (AMD EPYC)."]}